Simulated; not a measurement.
{"material": "amorphous Ga₀.₉Ta₀.₁O₁.₆ on Ge", "family": "amorphous insulators on silicon, germanium and other cubic channels", "design": {"channel": "Ge", "host": "Ga", "guest": "Ta", "share": 0.1, "nitrogen": 0}, "what": "one periodic stack of amorphous Ga₀.₉Ta₀.₁O₁.₆ and Ge(001), with two interfaces", "formula": "Ga50Ta6Ge88O106", "method": "A stack is periodic, with two abrupt interfaces on Ge(001), and has no native oxide, interlayer, hydrogen or fixed charge. The insulator has just enough extra anions to take the electrons of the faces' cut bonds. The insulator was melted and quenched between the faces by the learned potential PET-MAD, with every mass set to 25 u, under restraints that keep the channel whole, its back bonds free of anions, the anions apart and the film unpolarised. Then r²SCAN relaxed it for up to about eight steps at one k-point, with the channel's inner planes held, and lined up the two sides by the potentials at their atoms. The insulator's edges are medians over 6 cells of the glass alone, which PET-MAD quenched and r²SCAN relaxed. They are from PBE0 with 1/ε∞ of exact exchange, in one snapshot of PET-MAD's zero-point and 300 K vibrations. The channel's edges are HSE06's at r²SCAN's lattice, with the valence edge raised as spin–orbit coupling raises r²SCAN's. The code is our DFT code, but for the channel's lattice and spin–orbit shift and the glass's ε∞, which are VASP's.", "check_against_measurements": {"summary": "This method failed its check, against internal photoemission from one group on 12 channels and photoemission from seven groups on silicon. Between channels, a change in the insulator's conduction edge over the channel's valence edge was 0.68 eV off (root mean square), where 0.5 was allowed and predicting no change gives 0.70. A change of insulator was 0.69 eV off for electrons, against 0.64, and 0.87 for holes, against 0.92. Without silica, both were about twice as far off as predicting no change. Against internal photoemission, the conduction edges of insulators other than silica lay 0.5 eV too low on silicon, on average, and 0.5 eV too high on germanium. Barriers for holes were 0.7 eV too high on average, and Al₂O₃'s and HfO₂'s on silicon 0.9 to 2.3 eV too high. Nine of the alloy channels weren't compared, SiGe among them. The channel's gap, which the barrier for electrons subtracts, is unchecked, as are the density, the permittivity and the bonds.", "properties": {}}, "caveats": ["The potential feels no long-range field, and it sets where the ions near the interface end up, and so the interface's dipole. Melting eight pairs again in r²SCAN moved their mean barriers by up to 0.7 eV, and the standard errors leave that out.", "A stack has a gap if r²SCAN gives it over 0.3 eV at its one k-point. The others are averaged in, and the mean is unsound if they are the majority.", "By our own rule, a cell is partly crystallised if its cations' strongest Bragg peak is over half a perfect crystal's. Glassy ones have 0.15 to 0.4 of it, and some lie between.", "The hybrid's gaps of these glasses can miss those of real films by about 2 eV either way. Silica's is 9.9 eV against a measured 8.9 (Afanas'ev and Stesmans, 2000)."], "this_stack": {"electron_barrier_ev": 0.462, "hole_barrier_ev": 3.918, "r2scan_gap_at_one_k_point_ev": 0.851}, "mean_of_all_stacks": {"electron_barrier_ev": 0.684, "hole_barrier_ev": 3.696, "percent_with_a_gap": 100.0}, "partly_crystallised": false, "strongest_bragg_peak_of_the_cations": 0.246, "mean_atom_of_the_channel_faces": {"bonds_to_insulator_anions": 2.062, "bonds_to_insulator_cations": 0.0, "bonds_along_the_face": 0.0, "share_with_under_four_bonds": 0.0}, "largest_force_left_ev_angstrom": 0.415, "quench_ps": 14.4, "structure_from_learned_potential": {"lattice_angstrom": [[11.361, 0.0, 0.0], [0.0, 11.361, 0.0], [0.0, 0.0, 32.791]], "sites_fractional": [["Ge", 0.9748, 0.9778, 0.4357], ["Ge", 0.2679, 0.2832, 0.4332], ["Ge", 0.9911, 0.4775, 0.4329], ["Ge", 0.2731, 0.757, 0.4411], ["Ge", 0.4863, 0.9744, 0.4345], ["Ge", 0.7686, 0.2698, 0.4273], ["Ge", 0.4946, 0.4756, 0.4352], ["Ge", 0.7565, 0.7774, 0.4333], ["Ge", 0.1299, 0.3797, 0.3869], ["Ge", 0.374, 0.1256, 0.3951], ["Ge", 0.1268, 0.868, 0.3959], ["Ge", 0.3808, 0.6244, 0.3939], ["Ge", 0.6264, 0.3763, 0.3862], ["Ge", 0.8775, 0.1191, 0.3895], ["Ge", 0.6238, 0.879, 0.3866], ["Ge", 0.8738, 0.6277, 0.3945], ["Ge", 0.002, 0.2489, 0.3469], ["Ge", 0.2483, 0.9991, 0.3504], ["Ge", 0.0009, 0.7487, 0.3496], ["Ge", 0.2555, 0.5066, 0.347], ["Ge", 0.4971, 0.2455, 0.3477], ["Ge", 0.7499, 0.0029, 0.3455], ["Ge", 0.4998, 0.7471, 0.3471], ["Ge", 0.753, 0.5067, 0.3471], ["Ge", 0.125, 0.125, 0.3032], ["Ge", 0.375, 0.375, 0.3032], ["Ge", 0.125, 0.625, 0.3032], ["Ge", 0.375, 0.875, 0.3032], ["Ge", 0.625, 0.125, 0.3032], ["Ge", 0.875, 0.375, 0.3032], ["Ge", 0.625, 0.625, 0.3032], ["Ge", 0.875, 0.875, 0.3032], ["Ge", 0.0, 0.0, 0.2598], ["Ge", 0.25, 0.25, 0.2598], ["Ge", 0.0, 0.5, 0.2598], ["Ge", 0.25, 0.75, 0.2598], ["Ge", 0.5, 0.0, 0.2598], ["Ge", 0.75, 0.25, 0.2598], ["Ge", 0.5, 0.5, 0.2598], ["Ge", 0.75, 0.75, 0.2598], ["Ge", 0.125, 0.375, 0.2165], ["Ge", 0.375, 0.125, 0.2165], ["Ge", 0.125, 0.875, 0.2165], ["Ge", 0.375, 0.625, 0.2165], ["Ge", 0.625, 0.375, 0.2165], ["Ge", 0.875, 0.125, 0.2165], ["Ge", 0.625, 0.875, 0.2165], ["Ge", 0.875, 0.625, 0.2165], ["Ge", 0.0, 0.25, 0.1732], ["Ge", 0.25, 0.0, 0.1732], ["Ge", 0.0, 0.75, 0.1732], ["Ge", 0.25, 0.5, 0.1732], ["Ge", 0.5, 0.25, 0.1732], ["Ge", 0.75, 0.0, 0.1732], ["Ge", 0.5, 0.75, 0.1732], ["Ge", 0.75, 0.5, 0.1732], ["Ge", 0.125, 0.125, 0.1299], ["Ge", 0.375, 0.375, 0.1299], ["Ge", 0.125, 0.625, 0.1299], ["Ge", 0.375, 0.875, 0.1299], ["Ge", 0.625, 0.125, 0.1299], ["Ge", 0.875, 0.375, 0.1299], ["Ge", 0.625, 0.625, 0.1299], ["Ge", 0.875, 0.875, 0.1299], ["Ge", 0.003, 0.9984, 0.0851], ["Ge", 0.2561, 0.2482, 0.0875], ["Ge", 0.0036, 0.4992, 0.0862], ["Ge", 0.2518, 0.7476, 0.0849], ["Ge", 0.5083, 0.9961, 0.086], ["Ge", 0.7527, 0.2483, 0.083], ["Ge", 0.5065, 0.4982, 0.0846], ["Ge", 0.7554, 0.7407, 0.0876], ["Ge", 0.1429, 0.3853, 0.0456], ["Ge", 0.3895, 0.1301, 0.0453], ["Ge", 0.131, 0.8745, 0.0411], ["Ge", 0.3839, 0.6281, 0.0417], ["Ge", 0.636, 0.381, 0.0385], ["Ge", 0.8791, 0.1187, 0.0391], ["Ge", 0.6355, 0.8647, 0.0446], ["Ge", 0.8815, 0.6226, 0.043], ["Ge", 0.0368, 0.2395, 0.0074], ["Ge", 0.2665, 0.0068, 0.0028], ["Ge", 0.9965, 0.7528, 0.9987], ["Ge", 0.2862, 0.4841, 0.9978], ["Ge", 0.4938, 0.2658, 0.9984], ["Ge", 0.784, 0.9524, 0.0001], ["Ge", 0.4881, 0.7736, 0.9985], ["Ge", 0.7507, 0.5221, 0.9937], ["O", 0.4514, 0.4498, 0.6914], ["O", 0.822, 0.5679, 0.8586], ["O", 0.2634, 0.4597, 0.6425], ["Ga", 0.711, 0.9563, 0.6595], ["Ga", 0.7716, 0.5117, 0.5733], ["Ga", 0.0595, 0.183, 0.7721], ["O", 0.2055, 0.1124, 0.7813], ["O", 0.3816, 0.4799, 0.8649], ["O", 0.9911, 0.2621, 0.5354], ["O", 0.9775, 0.1787, 0.6317], ["Ga", 0.8767, 0.7342, 0.6396], ["Ga", 0.5466, 0.6783, 0.7955], ["O", 0.2645, 0.8616, 0.7889], ["Ga", 0.6233, 0.7633, 0.5944], ["O", 0.3619, 0.5362, 0.5517], ["O", 0.5613, 0.647, 0.7361], ["Ta", 0.045, 0.4086, 0.8464], ["O", 0.2382, 0.9717, 0.7059], ["O", 0.3714, 0.0095, 0.576], ["O", 0.2752, 0.0287, 0.9466], ["Ga", 0.3071, 0.7006, 0.5408], ["O", 0.8797, 0.3707, 0.4438], ["O", 0.8886, 0.0407, 0.578], ["Ga", 0.4908, 0.1178, 0.702], ["Ga", 0.5938, 0.2727, 0.5793], ["Ga", 0.0905, 0.1638, 0.5053], ["O", 0.388, 0.8959, 0.9862], ["O", 0.1501, 0.0058, 0.621], ["Ga", 0.9217, 0.9831, 0.7213], ["O", 0.8166, 0.4676, 0.9492], ["O", 0.546, 0.6039, 0.6343], ["O", 0.6599, 0.6349, 0.5626], ["Ga", 0.9412, 0.7, 0.7396], ["O", 0.867, 0.8748, 0.4525], ["Ga", 0.5414, 0.4406, 0.854], ["O", 0.8712, 0.978, 0.6684], ["Ga", 0.293, 0.5741, 0.829], ["O", 0.7013, 0.7735, 0.8926], ["O", 0.6171, 0.003, 0.7016], ["O", 0.6684, 0.0788, 0.8835], ["O", 0.747, 0.3736, 0.7803], ["O", 0.8924, 0.8575, 0.9779], ["O", 0.1484, 0.1335, 0.9919], ["Ga", 0.7326, 0.3297, 0.7287], ["Ga", 0.3037, 0.3458, 0.6843], ["O", 0.5717, 0.5015, 0.4837], ["O", 0.7352, 0.8143, 0.6318], ["O", 0.504, 0.2722, 0.8224], ["O", 0.0234, 0.1072, 0.7199], ["Ta", 0.293, 0.9926, 0.7586], ["Ga", 0.7624, 0.4532, 0.897], ["Ga", 0.7011, 0.3987, 0.5016], ["O", 0.3843, 0.6459, 0.7874], ["O", 0.6135, 0.5477, 0.8168], ["O", 0.6857, 0.9789, 0.9605], ["Ga", 0.1249, 0.663, 0.912], ["Ga", 0.6313, 0.1932, 0.8446], ["O", 0.2473, 0.6926, 0.4881], ["O", 0.2611, 0.5326, 0.9476], ["Ga", 0.4079, 0.687, 0.6411], ["O", 0.2644, 0.2677, 0.9061], ["O", 0.2435, 0.7727, 0.9292], ["O", 0.804, 0.2048, 0.9489], ["O", 0.2089, 0.0897, 0.5339], ["O", 0.4558, 0.0345, 0.7536], ["O", 0.0277, 0.4148, 0.666], ["Ga", 0.7859, 0.5108, 0.8057], ["Ga", 0.5236, 0.5653, 0.5369], ["O", 0.6068, 0.5248, 0.9013], ["Ga", 0.3458, 0.1723, 0.5544], ["O", 0.0566, 0.4959, 0.4804], ["O", 0.0552, 0.3199, 0.7417], ["O", 0.4037, 0.0754, 0.6562], ["O", 0.7341, 0.1938, 0.5646], ["O", 0.1886, 0.2598, 0.4774], ["O", 0.0765, 0.6301, 0.6414], ["O", 0.2433, 0.4686, 0.7224], ["Ta", 0.4059, 0.556, 0.7336], ["O", 0.9953, 0.8332, 0.6209], ["O", 0.2884, 0.6984, 0.6035], ["Ga", 0.9306, 0.2453, 0.9218], ["Ga", 0.7257, 0.0302, 0.5694], ["O", 0.668, 0.7395, 0.4747], ["Ga", 0.0562, 0.0958, 0.8496], ["O", 0.6591, 0.6417, 0.9783], ["Ga", 0.979, 0.0024, 0.623], ["O", 0.5381, 0.2021, 0.9526], ["O", 0.0085, 0.0488, 0.4807], ["O", 0.3837, 0.3679, 0.9821], ["O", 0.379, 0.8691, 0.451], ["Ga", 0.6481, 0.0406, 0.7578], ["O", 0.0517, 0.6549, 0.9634], ["O", 0.6321, 0.0372, 0.6184], ["O", 0.0938, 0.4812, 0.5709], ["O", 0.4711, 0.7324, 0.5321], ["O", 0.0626, 0.9384, 0.8341], ["O", 0.8386, 0.6997, 0.6938], ["O", 0.87, 0.3846, 0.5965], ["O", 0.044, 0.2983, 0.957], ["Ga", 0.4769, 0.2813, 0.7674], ["Ga", 0.9914, 0.4897, 0.617], ["O", 0.2813, 0.9407, 0.8736], ["O", 0.6958, 0.2607, 0.4748], ["O", 0.5834, 0.8236, 0.8122], ["O", 0.6725, 0.3388, 0.8674], ["Ta", 0.6404, 0.9116, 0.8573], ["O", 0.0674, 0.6044, 0.7291], ["O", 0.8357, 0.4774, 0.5213], ["O", 0.9791, 0.8538, 0.7535], ["Ga", 0.178, 0.1678, 0.9355], ["O", 0.4941, 0.8244, 0.6249], ["Ga", 0.6718, 0.1244, 0.9384], ["O", 0.1304, 0.4935, 0.8867], ["Ta", 0.3531, 0.8855, 0.9217], ["O", 0.2741, 0.2842, 0.5833], ["Ga", 0.476, 0.9844, 0.6161], ["O", 0.4356, 0.4352, 0.7699], ["O", 0.4817, 0.7506, 0.9434], ["O", 0.8158, 0.8679, 0.8393], ["O", 0.6376, 0.0509, 0.8134], ["O", 0.8699, 0.603, 0.6072], ["O", 0.3841, 0.3754, 0.4511], ["O", 0.9482, 0.105, 0.8052], ["O", 0.6544, 0.8897, 0.5545], ["O", 0.0936, 0.2566, 0.8309], ["O", 0.8075, 0.6318, 0.7661], ["O", 0.005, 0.7352, 0.8832], ["Ga", 0.5743, 0.4555, 0.6544], ["Ga", 0.579, 0.8391, 0.5064], ["Ga", 0.8537, 0.7296, 0.8724], ["Ga", 0.0994, 0.4692, 0.7592], ["O", 0.9641, 0.4747, 0.8019], ["Ga", 0.7159, 0.6101, 0.719], ["O", 0.8445, 0.2593, 0.6983], ["O", 0.5592, 0.9825, 0.4814], ["O", 0.6294, 0.4198, 0.5542], ["Ga", 0.2789, 0.4228, 0.9073], ["Ga", 0.1786, 0.5675, 0.6794], ["O", 0.9147, 0.3549, 0.8799], ["Ta", 0.003, 0.2588, 0.6831], ["Ga", 0.9977, 0.4264, 0.5258], ["Ga", 0.612, 0.6691, 0.9251], ["O", 0.6964, 0.4647, 0.695], ["O", 0.504, 0.905, 0.8876], ["Ga", 0.1938, 0.8442, 0.8407], ["O", 0.2187, 0.6919, 0.8557], ["O", 0.5738, 0.3121, 0.6324], ["O", 0.1727, 0.8171, 0.556], ["Ga", 0.9154, 0.9381, 0.8025], ["O", 0.4977, 0.1965, 0.5453], ["O", 0.6101, 0.2097, 0.738], ["O", 0.7995, 0.9835, 0.7575], ["O", 0.1839, 0.4711, 0.8073], ["Ga", 0.1308, 0.748, 0.6067], ["Ga", 0.2158, 0.9668, 0.5693], ["O", 0.3246, 0.6619, 0.69], ["Ga", 0.2581, 0.4401, 0.5847], ["O", 0.387, 0.238, 0.7199], ["Ga", 0.8925, 0.2236, 0.581], ["Ga", 0.2377, 0.0774, 0.6628], ["O", 0.1881, 0.2275, 0.6741], ["O", 0.041, 0.1258, 0.9035]]}, "structure_after_r2scan": {"lattice_angstrom": [[11.361, 0.0, 0.0], [0.0, 11.361, 0.0], [0.0, 0.0, 32.791]], "sites_fractional": [["Ge", 0.9684, 0.9747, 0.434], ["Ge", 0.2612, 0.2816, 0.4329], ["Ge", 0.981, 0.476, 0.4317], ["Ge", 0.271, 0.7609, 0.4383], ["Ge", 0.4819, 0.9783, 0.433], ["Ge", 0.7627, 0.2677, 0.4269], ["Ge", 0.4845, 0.4747, 0.4327], ["Ge", 0.749, 0.7786, 0.4333], ["Ge", 0.1237, 0.3799, 0.3872], ["Ge", 0.3682, 0.1271, 0.3948], ["Ge", 0.1232, 0.8696, 0.3953], ["Ge", 0.3756, 0.6249, 0.3927], ["Ge", 0.6239, 0.3769, 0.3861], ["Ge", 0.8718, 0.1176, 0.3894], ["Ge", 0.6197, 0.8804, 0.3862], ["Ge", 0.8664, 0.6281, 0.3952], ["Ge", 0.999, 0.247, 0.3466], ["Ge", 0.2468, 0.9983, 0.3492], ["Ge", 0.9983, 0.7467, 0.3493], ["Ge", 0.2524, 0.5035, 0.3462], ["Ge", 0.4955, 0.2447, 0.3472], ["Ge", 0.7476, 0.0009, 0.3445], ["Ge", 0.4985, 0.7466, 0.3463], ["Ge", 0.7515, 0.5056, 0.3464], ["Ge", 0.125, 0.125, 0.3032], ["Ge", 0.375, 0.375, 0.3032], ["Ge", 0.125, 0.625, 0.3032], ["Ge", 0.375, 0.875, 0.3032], ["Ge", 0.625, 0.125, 0.3032], ["Ge", 0.875, 0.375, 0.3032], ["Ge", 0.625, 0.625, 0.3032], ["Ge", 0.875, 0.875, 0.3032], ["Ge", 0.0, 0.0, 0.2598], ["Ge", 0.25, 0.25, 0.2598], ["Ge", 0.0, 0.5, 0.2598], ["Ge", 0.25, 0.75, 0.2598], ["Ge", 0.5, 0.0, 0.2598], ["Ge", 0.75, 0.25, 0.2598], ["Ge", 0.5, 0.5, 0.2598], ["Ge", 0.75, 0.75, 0.2598], ["Ge", 0.125, 0.375, 0.2165], ["Ge", 0.375, 0.125, 0.2165], ["Ge", 0.125, 0.875, 0.2165], ["Ge", 0.375, 0.625, 0.2165], ["Ge", 0.625, 0.375, 0.2165], ["Ge", 0.875, 0.125, 0.2165], ["Ge", 0.625, 0.875, 0.2165], ["Ge", 0.875, 0.625, 0.2165], ["Ge", 0.0, 0.25, 0.1732], ["Ge", 0.25, 0.0, 0.1732], ["Ge", 0.0, 0.75, 0.1732], ["Ge", 0.25, 0.5, 0.1732], ["Ge", 0.5, 0.25, 0.1732], ["Ge", 0.75, 0.0, 0.1732], ["Ge", 0.5, 0.75, 0.1732], ["Ge", 0.75, 0.5, 0.1732], ["Ge", 0.125, 0.125, 0.1299], ["Ge", 0.375, 0.375, 0.1299], ["Ge", 0.125, 0.625, 0.1299], ["Ge", 0.375, 0.875, 0.1299], ["Ge", 0.625, 0.125, 0.1299], ["Ge", 0.875, 0.375, 0.1299], ["Ge", 0.625, 0.625, 0.1299], ["Ge", 0.875, 0.875, 0.1299], ["Ge", 0.0034, 0.9969, 0.0861], ["Ge", 0.2514, 0.2505, 0.088], ["Ge", 0.9995, 0.5018, 0.0867], ["Ge", 0.2495, 0.7491, 0.0854], ["Ge", 0.5047, 0.9983, 0.086], ["Ge", 0.7494, 0.2512, 0.0842], ["Ge", 0.5046, 0.4994, 0.0847], ["Ge", 0.7482, 0.7469, 0.0861], ["Ge", 0.135, 0.3847, 0.0455], ["Ge", 0.379, 0.1278, 0.0458], ["Ge", 0.1269, 0.8731, 0.0406], ["Ge", 0.3771, 0.626, 0.0418], ["Ge", 0.6316, 0.3806, 0.0377], ["Ge", 0.8759, 0.1192, 0.0428], ["Ge", 0.6281, 0.8731, 0.0408], ["Ge", 0.8754, 0.6242, 0.0428], ["Ge", 0.0267, 0.2381, 0.0092], ["Ge", 0.2564, 0.0072, 0.0022], ["Ge", 0.99, 0.7532, 0.9994], ["Ge", 0.2799, 0.4782, 0.9988], ["Ge", 0.484, 0.2621, 0.0012], ["Ge", 0.7846, 0.9647, 0.9991], ["Ge", 0.4772, 0.7721, 0.9986], ["Ge", 0.742, 0.5282, 0.9936], ["O", 0.4294, 0.4462, 0.6879], ["O", 0.7919, 0.5559, 0.8574], ["O", 0.238, 0.4526, 0.6389], ["Ga", 0.6856, 0.9403, 0.6569], ["Ga", 0.7485, 0.5015, 0.5717], ["Ga", 0.0359, 0.1793, 0.7699], ["O", 0.1855, 0.1164, 0.7765], ["O", 0.3569, 0.4824, 0.8634], ["O", 0.9698, 0.2585, 0.5317], ["O", 0.9535, 0.17, 0.6296], ["Ga", 0.8518, 0.7236, 0.6373], ["Ga", 0.5187, 0.68, 0.7914], ["O", 0.2499, 0.8689, 0.7861], ["Ga", 0.5949, 0.7568, 0.5914], ["O", 0.3389, 0.5422, 0.5503], ["O", 0.5369, 0.6415, 0.7337], ["Ta", 0.0273, 0.4077, 0.8437], ["O", 0.2205, 0.9707, 0.7024], ["O", 0.3376, 0.9826, 0.5693], ["O", 0.257, 0.0223, 0.9453], ["Ga", 0.2889, 0.7048, 0.5383], ["O", 0.8796, 0.3606, 0.4445], ["O", 0.8706, 0.0328, 0.5749], ["Ga", 0.4742, 0.1135, 0.6944], ["Ga", 0.5767, 0.2623, 0.5807], ["Ga", 0.0768, 0.1658, 0.5023], ["O", 0.3727, 0.8926, 0.9844], ["O", 0.1245, 0.9914, 0.6201], ["Ga", 0.8963, 0.9776, 0.7191], ["O", 0.801, 0.4945, 0.9457], ["O", 0.5195, 0.6091, 0.6329], ["O", 0.6358, 0.6231, 0.5625], ["Ga", 0.9189, 0.6956, 0.738], ["O", 0.8608, 0.8743, 0.4524], ["Ga", 0.519, 0.4617, 0.8567], ["O", 0.8464, 0.9681, 0.6663], ["Ga", 0.2664, 0.574, 0.8268], ["O", 0.6766, 0.7681, 0.8909], ["O", 0.5959, 0.9951, 0.6987], ["O", 0.6247, 0.0764, 0.8812], ["O", 0.7187, 0.3782, 0.7757], ["O", 0.8901, 0.8628, 0.9804], ["O", 0.1368, 0.1356, 0.9903], ["Ga", 0.7052, 0.3284, 0.7246], ["Ga", 0.2789, 0.3393, 0.6793], ["O", 0.5558, 0.5018, 0.4828], ["O", 0.7096, 0.7993, 0.6298], ["O", 0.4489, 0.2256, 0.8149], ["O", 0.9974, 0.1025, 0.718], ["Ta", 0.2752, 0.998, 0.7546], ["Ga", 0.7363, 0.4256, 0.8994], ["Ga", 0.6771, 0.3929, 0.5001], ["O", 0.3584, 0.6385, 0.7841], ["O", 0.586, 0.5555, 0.8164], ["O", 0.7305, 0.0115, 0.9524], ["Ga", 0.0978, 0.6666, 0.9084], ["Ga", 0.5822, 0.186, 0.8411], ["O", 0.2372, 0.6978, 0.4853], ["O", 0.247, 0.5239, 0.9491], ["Ga", 0.3859, 0.7002, 0.6402], ["O", 0.2346, 0.2676, 0.9046], ["O", 0.2301, 0.7612, 0.9244], ["O", 0.753, 0.2625, 0.9277], ["O", 0.1716, 0.101, 0.5424], ["O", 0.4373, 0.0366, 0.7485], ["O", 0.0062, 0.4077, 0.6639], ["Ga", 0.76, 0.5078, 0.8045], ["Ga", 0.5011, 0.5632, 0.5344], ["O", 0.5859, 0.5158, 0.9052], ["Ga", 0.3258, 0.1557, 0.5541], ["O", 0.0434, 0.4951, 0.4803], ["O", 0.0324, 0.3147, 0.7389], ["O", 0.3852, 0.0726, 0.6486], ["O", 0.7157, 0.1883, 0.562], ["O", 0.1961, 0.2492, 0.48], ["O", 0.056, 0.6225, 0.6382], ["O", 0.2202, 0.461, 0.7191], ["Ta", 0.3817, 0.545, 0.7312], ["O", 0.9687, 0.8239, 0.6191], ["O", 0.2675, 0.7105, 0.6026], ["Ga", 0.9103, 0.2483, 0.9202], ["Ga", 0.7073, 0.0248, 0.5665], ["O", 0.659, 0.7415, 0.475], ["Ga", 0.0306, 0.0947, 0.8486], ["O", 0.643, 0.6463, 0.9805], ["Ga", 0.9536, 0.9932, 0.6211], ["O", 0.517, 0.1849, 0.9565], ["O", 0.0109, 0.0398, 0.4797], ["O", 0.376, 0.3627, 0.9831], ["O", 0.385, 0.8632, 0.451], ["Ga", 0.6233, 0.0379, 0.7547], ["O", 0.0376, 0.6598, 0.9611], ["O", 0.621, 0.032, 0.6167], ["O", 0.073, 0.4683, 0.5689], ["O", 0.4554, 0.7324, 0.5315], ["O", 0.0405, 0.938, 0.8328], ["O", 0.8174, 0.695, 0.6922], ["O", 0.8495, 0.3751, 0.5943], ["O", 0.0086, 0.2965, 0.9595], ["Ga", 0.4462, 0.2658, 0.7625], ["Ga", 0.9705, 0.4803, 0.6145], ["O", 0.26, 0.9412, 0.8733], ["O", 0.6836, 0.2561, 0.4735], ["O", 0.5575, 0.8234, 0.8089], ["O", 0.6265, 0.3362, 0.8603], ["Ta", 0.6169, 0.9084, 0.8542], ["O", 0.0446, 0.6, 0.7269], ["O", 0.812, 0.471, 0.52], ["O", 0.9546, 0.85, 0.7521], ["Ga", 0.1603, 0.1585, 0.9339], ["O", 0.4759, 0.8336, 0.6228], ["Ga", 0.6518, 0.1366, 0.9335], ["O", 0.1133, 0.4965, 0.8841], ["Ta", 0.3364, 0.8782, 0.9205], ["O", 0.2969, 0.2924, 0.5786], ["Ga", 0.4626, 0.9949, 0.6039], ["O", 0.4162, 0.4232, 0.7663], ["O", 0.4677, 0.7473, 0.9436], ["O", 0.7903, 0.8625, 0.8371], ["O", 0.6184, 0.0444, 0.8105], ["O", 0.8471, 0.5913, 0.606], ["O", 0.3778, 0.3737, 0.4504], ["O", 0.9247, 0.1022, 0.8036], ["O", 0.6302, 0.886, 0.5533], ["O", 0.0713, 0.2531, 0.8289], ["O", 0.7846, 0.6296, 0.7647], ["O", 0.9746, 0.7294, 0.8801], ["Ga", 0.5517, 0.4594, 0.6513], ["Ga", 0.5598, 0.84, 0.503], ["Ga", 0.8238, 0.7173, 0.8697], ["Ga", 0.0751, 0.4641, 0.7564], ["O", 0.9425, 0.4702, 0.7996], ["Ga", 0.6935, 0.6075, 0.7176], ["O", 0.8208, 0.2581, 0.6956], ["O", 0.5506, 0.989, 0.4811], ["O", 0.603, 0.4055, 0.5524], ["Ga", 0.2552, 0.4222, 0.907], ["Ga", 0.1592, 0.563, 0.6762], ["O", 0.8999, 0.3577, 0.8775], ["Ta", 0.9786, 0.252, 0.6804], ["Ga", 0.9737, 0.4219, 0.5225], ["Ga", 0.5986, 0.6639, 0.9266], ["O", 0.6739, 0.4659, 0.6916], ["O", 0.4796, 0.8923, 0.8846], ["Ga", 0.1779, 0.8505, 0.8374], ["O", 0.1885, 0.6951, 0.8496], ["O", 0.5635, 0.3129, 0.6325], ["O", 0.1392, 0.8068, 0.5524], ["Ga", 0.8904, 0.9354, 0.8009], ["O", 0.4859, 0.1396, 0.5623], ["O", 0.5878, 0.2065, 0.733], ["O", 0.7758, 0.9817, 0.7555], ["O", 0.1632, 0.4673, 0.8041], ["Ga", 0.1063, 0.7437, 0.6043], ["Ga", 0.1796, 0.9569, 0.5659], ["O", 0.3015, 0.6571, 0.6878], ["Ga", 0.2385, 0.4372, 0.5805], ["O", 0.3646, 0.2306, 0.7126], ["Ga", 0.8741, 0.2163, 0.5773], ["Ga", 0.2202, 0.0701, 0.6578], ["O", 0.1645, 0.2194, 0.669], ["O", 0.0162, 0.1264, 0.9028]]}, "definitions": "The barrier for holes is the channel's valence edge less the insulator's, and that for electrons is the insulator's conduction edge less the channel's. By our own rule, the glass's valence edge passes over one filled level for every 20 anions, which in oxides usually puts it 0.2 to 0.7 eV under the highest, and with nitrogen can put it further. Its conduction edge passes over up to as many empty levels that are spread over fewer than ten atoms.", "run_times": ["r²SCAN and HSE06 on the channel's crystal in our DFT code (8 atoms): 44 s on 16 vCPUs (Intel Xeon).", "melt, quench and vibrations of the glass with PET-MAD, 6 runs (120 atoms): 2,611 to 5,065 s each on 4 vCPUs (AMD EPYC).", "r²SCAN relaxation of the glass in our DFT code, 6 runs (120 atoms): 136 to 478 s each on 16 vCPUs (AMD EPYC, Intel Xeon).", "levels of the glass in our DFT code, once with HSE06 and twice with dielectric-dependent PBE0, 6 runs (120 atoms): 366 to 683 s each on 16 vCPUs (AMD EPYC).", "melt and quench of the insulator on the channel with PET-MAD, 10 runs (250 atoms): 560 to 2,364 s each on 16 vCPUs (AMD EPYC, Intel Xeon).", "r²SCAN relaxation of the stack in our DFT code, 10 runs (250 atoms): 265 to 621 s each on 16 vCPUs (AMD EPYC, Intel Xeon)."]}